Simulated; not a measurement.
{"fragment": "H2O", "formula": "H2O", "covered_by": "Cl*, 6 in the cell, or 6.0 a nm²", "face": "Rh(111)", "about": "Part of a network of reactions for the thermal atomic layer deposition of Rh on itself. The slab was cut from the crystal at rev-vdW-DF2's lattice (a = 3.811 Å), and is 6.6 Å thick, with its lowest 50% of atoms held. In rev-vdW-DF2's tests of this slab with Cl, CO and an adatom, a finer k-mesh than the energies' moved an energy of adsorption by up to 0.01 eV (0.6%), a wider cell (where the site was the same) by 0.04 eV (2.1%), and more held layers by 0.06 eV (3.0%), where the percentages are of those energies' mean size. The clean slab has no moment in rev-vdW-DF2, but r²SCAN+rVV10 has a magnetic state that is 3 meV an atom lower, which isn't used.", "method": "Plane-wave PAW DFT in our DFT code. rev-vdW-DF2 made the structures and vibrations, from starts that learned potentials proposed, and r²SCAN+rVV10, optB88-vdW and RPBE are single points on those structures. optB88-vdW is close kin to rev-vdW-DF2, so their agreement shows little. RPBE has no dispersion, so it binds large fragments too weakly, to the slab and to each other. A star marks what is adsorbed. Energies are electronic, with no zero-point energy unless they say so. PET-MAD ran with D3 dispersion. The slab is Rh64, with its lowest 32 atoms held, in a cell of 1.01 nm² by 22.5 Å, with a dipole correction. Its k-mesh is 2×2 shifted for structures and 3×3 shifted for energies, which are extrapolated from a Gaussian smearing of 0.2 eV. Each energy had a search for lower electronic states. rev-vdW-DF2's also tested for a magnet, and the other methods have spin only where it found one. In a bond or a structure the slab's atoms are marked (s) and the layer's (l), and z is from the slab's highest atom under the layer alone. Atoms count as bonded within 1.22 times the sum of their covalent radii plus 0.1 Å, and hollows of different stacking aren't told apart. Wavenumbers are with the slab held still, so by the reduced mass the stretch of a bond to one of its atoms is too low, by up to about half where that atom is much the lighter. The layer is held still too, so the stretch of a heavy atom's bond to one of its light atoms can be several times too low. The layer's copies are spectators, and whatever the equation names is added to them. Every structure has that same count, which stay whole on the slab but are arranged anew, and its energy is taken against the layer alone, as its own search arranged it, which needn't be the lowest way. What is added can squeeze the spectators into the rest of a small cell, which can cost more than on a wide face at this coverage. Only a metal atom that is added, bare or in a complex, may bond to spectators, and not if one of its ligands is their like. Any other bond to one counts as another species, and so as another step. Whether such a layer would form, or last at a process's temperature, isn't tested here.", "the_layer_alone_in_rev-vdW-DF2": {"copies_by_their_bonds": {"Cl to 3 Rh": 4, "Cl to 2 Rh": 2}}, "known_errors": ["Against 9 binding energies of H, O and small molecules on Ru, Rh and Ir, derived from measurements, the mean absolute error was 0.33 eV (29% of the mean size) in rev-vdW-DF2, 0.49 (43%) in r²SCAN+rVV10, 0.33 (29%) in optB88-vdW and 0.29 (25%) in RPBE. In rev-vdW-DF2, all of them were too strong. RPBE's error is mostly that of NH₃ and two alkanes, which it binds too weakly or not at all. In rev-vdW-DF2, 7 differences between them of over 0.2 eV (0.61 on average) were 25% off, and 100% had the right sign. So rev-vdW-DF2 missed our pass mark (0.2 eV and 25%, with differences under 50% off and 85% right in sign). Trends between faces are barely tested. No measured case had a halogen, a precursor or a large ligand, or was on Mo or a compound.", "That check is of clean faces. Among spectators only two values were checked, water's binding among O on Ru and CO's barrier to burning among O on Rh (with 0.44 of a layer, against the measured 0.5), and the mean absolute error was 0.18 eV (20% of the mean size) in rev-vdW-DF2, 0.33 (37%) in r²SCAN+rVV10, 0.18 (21%) in optB88-vdW and 0.27 (30%) in RPBE. These are too few for a pass.", "A lower arrangement may exist. A fragment that is no step's reactant has seldom had such a start.", "Of 161 random states and tops on covered faces, a search twice as long from another seed found one lower by over 0.1 eV for 29 (18%), by 1.12 eV at most, and only a higher one for 25. It found one for 1 of the 2 that had none.", "In 14 random cases with no spin in the narrower cells, VASP's r²SCAN+rVV10 gave the saddles' heights over their two ends within 0.008 eV of this program's on average (1.0% of their mean size), and 0.04 eV at worst."], "search": "The learned potential PET-MAD relaxed 72 starts, and then 32 changes to the lowest. Another learned potential relaxed the lowest again. DFT relaxed 5 of the proposed structures.", "reaction": "H2O(g) → H2O*", "its_energy_eV": {"covered": {"rev-vdW-DF2": -0.66, "r²SCAN+rVV10": -0.84, "optB88-vdW": -0.72, "RPBE": -0.19, "range": "0.65 eV, 108% of their mean size (0.18 eV without RPBE)", "signs": "agree"}, "clean": {"rev-vdW-DF2": -0.5, "r²SCAN+rVV10": -0.64, "optB88-vdW": -0.51, "RPBE": -0.08}}, "rise_from_the_clean_face_eV": {"rev-vdW-DF2": -0.16, "r²SCAN+rVV10": -0.2, "optB88-vdW": -0.2, "RPBE": -0.11, "range": "0.09 eV, 54% of their mean size (0.04 eV without RPBE)", "signs": "agree"}, "in_rev-vdW-DF2": {"bonded": "O to 1 Rh", "bonded_on_the_clean_face": "O to 1 Rh", "bonds_to_the_slab_Å": {"O1–Rh(s)": [2.23]}, "own_bonds_Å": {"O1–H2": 0.98, "O1–H3": 0.98}, "bader_charge_e": 0.08, "bader_charges_e": {"O1": -1.08, "H2": 0.58, "H3": 0.58}, "work_function_eV": {"the_layer_alone": 5.45, "with_it": 5.24}, "wavenumbers_cm-1": "114 122 255 269 586 649 1551 3474 3561", "to_the_nearest_spectators_Å": ["H2–Cl(l) 2.54", "H3–Cl(l) 2.55", "H3–Cl(l) 3.47"], "structure_Å": "O1 0.00 0.00 2.24; H2 0.91 0.27 2.48; H3 -0.08 -0.95 2.48; Rh(s) -0.08 0.08 0.01; Cl(l) 3.25 1.15 2.03; Cl(l) -0.82 -3.35 2.03; Cl(l) 2.69 -2.95 1.85"}, "run_times": ["a search for a fragment's layers with the learned potential PET-MAD (80 atoms): 1,320 s on 16 vCPUs (AMD EPYC).", "anneals by molecular dynamics, and relaxations with a learned potential, and not DFT (70 atoms): 82 s on one shared H100.", "relaxations with a learned potential, and not DFT, 2 runs (70 to 73 atoms): 1 to 2 s each on one shared H100.", "rev-vdW-DF2 relaxation of a slab in our DFT code, 9 runs (70 to 73 atoms): 43 to 216 s each on 16 vCPUs (AMD EPYC, Intel Xeon).", "rev-vdW-DF2 single point on a slab in our DFT code, with a search for lower electronic states, 3 runs (70 to 73 atoms): 22 to 228 s each on 16 vCPUs (AMD EPYC).", "a search for a fragment's poses with the learned potential PET-MAD (67 atoms): 63 s on 16 vCPUs (AMD EPYC).", "a search for a fragment's poses among spectators with the learned potential PET-MAD (73 atoms): 297 s on 16 vCPUs (AMD EPYC).", "r²SCAN+rVV10 single point on a slab in our DFT code, with a search for lower electronic states, 2 runs (70 to 73 atoms): 106 to 204 s each on 16 vCPUs (AMD EPYC).", "optB88-vdW single point on a slab in our DFT code, with a search for lower electronic states, 2 runs (70 to 73 atoms): 40 to 53 s each on 16 vCPUs (AMD EPYC).", "RPBE single point on a slab in our DFT code, with a search for lower electronic states, 2 runs (70 to 73 atoms): 27 to 34 s each on 16 vCPUs (AMD EPYC).", "rev-vdW-DF2 force constants of an adsorbate by finite differences in our DFT code (73 atoms): 535 s on 16 vCPUs (Intel Xeon)."]}